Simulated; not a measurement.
{"formula": "Sr3Ta4O12F2", "space_group": "R-3m", "property": "electronic permittivity and Born charges", "method": {"name": "HSE06 perturbation theory, with the ions held, on the structure from r²SCAN", "program": "dft", "known_error": "In our tests of HSE06 on 19 crystals without moments, the electronic permittivity was typically 2% from the measured one, and at worst 35% too low."}, "notes": ["The indices and the reflectance, at normal incidence, hold well below the gap and above the vibrations, and the polarisability is by Clausius and Mossotti's relation. A single permittivity is a mean over directions, and the single index and the reflectance follow from the mean electronic permittivity. The principal indices are listed lowest first, and the birefringence is their spread.", "Tensors have x along a and y in the plane of a and b, and a Born tensor is that of the atom at its site's listed position, with a row for each direction of the field. An element's sites are numbered in the structure's order.", "The structure's stability wasn't tested in HSE06.", "The values leave out spin–orbit coupling.", "The remaining notes are on the crystal's structure and ground state.", "In a wide-gap oxide of Ti, V, Nb, Ta, Mo or W, the gap in r²SCAN is typically 0 to 15% below the measured edge of absorption, by our tests."], "values": {"electronic_permittivity": 3.9, "refractive_index": 1.98, "principal_refractive_indices": [1.94, 1.993, 1.993], "birefringence": 0.053, "reflectance_below_the_gap": 0.107, "electronic_polarisability_Å3_per_formula_unit": 34.6, "electronic_permittivity_tensor": [[3.97, 0, 0], [0, 3.97, 0], [0, 0, 3.76]], "born_charges_e": [{"site": "Sr", "mean": 2.49, "tensor": [[2.56, 0, 0], [0, 2.44, 0.13], [0, 0.25, 2.47]]}, {"site": "Ta1", "mean": 7.29, "tensor": [[6.88, 0, 0], [0, 6.88, 0], [0, 0, 8.11]]}, {"site": "Ta2", "mean": 7.56, "tensor": [[6.26, 0, 0], [0, 9.63, -0.19], [0, -0.45, 6.8]]}, {"site": "O1", "mean": -2.95, "tensor": [[-2.47, -1.94, -0.21], [-1.94, -4.72, 0.12], [-0.24, 0.14, -1.66]]}, {"site": "O2", "mean": -2.87, "tensor": [[-2.74, 0.79, 1.34], [0.79, -1.83, -0.77], [1.44, -0.83, -4.05]]}, {"site": "F", "mean": -1.27, "tensor": [[-1.47, 0, 0], [0, -1.47, 0], [0, 0, -0.85]]}]}, "structure": {"cell": {"a": 7.529, "c": 18.01}, "sites": [["Sr", "9d", 0.5, 0, 0.5], ["Ta", "3b", 0, 0, 0.5], ["Ta", "9e", 0.5, 0, 0], ["O", "18h", 0.121, 0.879, 0.6892], ["O", "18h", 0.1277, 0.8723, 0.4404], ["F", "6c", 0, 0, 0.1238]], "relaxed_in": "r²SCAN", "starting_structure": "a calculated one from the Materials Project"}, "ground_state": {"method": "r²SCAN", "program": "dft", "energy_above_hull_meV_per_atom": 23, "magnetic_order": "none"}, "run_times": {"this_property": ["HSE06 single point (21 atoms, 2×2×2 k-mesh): 8 s on 16 vCPUs (AMD EPYC).", "HSE06 DFPT permittivity and Born charges with their ground state (21 atoms, 2×2×2 k-mesh, further k-points of its own for the field's response): 93 s on 16 vCPUs (AMD EPYC).", "Together these used 27 vCPU-minutes."]}}